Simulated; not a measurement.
{"formula": "NaTlGeF6", "space_group": "P312", "property": "orbital make-up of the electronic states", "method": {"name": "r²SCAN, with Löwdin's projections of the states", "program": "our DFT code", "known_error": "In our tests on 61 crystals, our DFT code and VASP agreed within 0.05 eV on a centre and 1 point on a share nine times in ten, but another choice of orbitals often changes a share by 10 to 60% of itself, and typically moves a centre by 0.1 eV, or by 0.3 for an early metal's d and 0.7 for a metal's p."}, "notes": ["Our DFT code projects the states on free atoms' orbitals, made orthogonal by Löwdin's method, and our own script averages over energy, so counts and shares are approximate.", "A shell's centre is the mean energy of the middle 80% of its filled states, over all its element's atoms, and its marks are the means around their 10% and 90% points. Its count includes its share of the bonds, so a formally empty shell has one too.", "What a shell has below the lowest energy that is counted, as in the 2s bands of N, O and F, is left out, so its count can be short.", "Energies are from the valence-band top, and states are counted down to −12 eV, or −17 for Tl 6s and Ge 4s. A shell may have gaps between its marks, so its centre is a mean and needn't be a level. Weight in a distant band can pull a mark far out, and the centre too.", "The shares of the highest filled and the lowest empty state are means over any states that are degenerate with them. Those within 0.3 eV can differ, since a flatter band nearby can outweigh that state.", "The rest of the states lies in shells that aren't named, such as most elements' outer s, or in no orbital, as between the atoms. Most metals' empty p shells aren't projected on, so their neighbours' counts and shares take in part of that weight.", "These states are calculated without spin–orbit coupling, which would split Tl 6p.", "The remaining notes are on the crystal's structure and ground state.", "Without spin–orbit coupling, the gap in r²SCAN of a halide of Tl or Pb is typically about 10% too narrow.", "With spin–orbit coupling a gap in r²SCAN is usually too narrow, so it needn't be nearer the real one than the gap without."], "values": {"filled_shells": {"Tl 6s": {"electrons_per_atom": 1.9, "centre_eV": -1.22, "lower_mark_eV": -4.0, "upper_mark_eV": -0.2}, "Tl 6p": {"electrons_per_atom": 0.3, "centre_eV": -3.07, "lower_mark_eV": -5.0, "upper_mark_eV": -2.1}, "Ge 4s": {"electrons_per_atom": 0.5, "centre_eV": -7.53, "lower_mark_eV": -7.9, "upper_mark_eV": -7.4}, "Ge 4p": {"electrons_per_atom": 0.7, "centre_eV": -4.81, "lower_mark_eV": -5.0, "upper_mark_eV": -3.7}, "F 2p": {"electrons_per_atom": 5.6, "centre_eV": -2.79, "lower_mark_eV": -5.1, "upper_mark_eV": -1.6}}, "shares_within_0.3_eV_of_the_valence_band_top_percent": {"Tl 6s": 62, "F 2p": 36, "Ge 4p": 1, "the rest": 2}, "shares_within_0.3_eV_of_the_conduction_band_bottom_percent": {"Tl 6p": 60, "Ge 4s": 12, "F 2p": 9, "the rest": 18}, "shares_of_the_highest_filled_state_percent": {"Tl 6s": 60, "F 2p": 38, "the rest": 1}, "shares_of_the_lowest_empty_state_percent": {"Tl 6p": 49, "Ge 4s": 15, "F 2p": 10, "the rest": 26}}, "structure": {"cell": {"a": 5.599, "c": 5.691}, "sites": [["Na", "1a", 0, 0, 0], ["Tl", "1d", "1/3", "2/3", 0.5], ["Ge", "1e", "2/3", "1/3", 0], ["F", "6l", 0.3961, 0.0746, 0.8184]], "relaxed_in": "r²SCAN", "starting_structure": "a calculated one from the Alexandria database"}, "ground_state": {"method": "r²SCAN", "program": "our DFT code", "energy_above_hull_meV_per_atom": 25, "magnetic_order": "none"}, "repeats": [{"of": "the analysis of the shells", "report": ["Our own script projected VASP's r²SCAN states of our DFT code's structure on free atoms' orbitals, made orthogonal by Löwdin's method, so counts and shares are approximate.", "Filled states per atom, of the shells that this analysis covers, with their centre, and in brackets their mean energies around the 10% and the 90% mark: Tl 6s, 1.9 electrons at −1.21 eV (−4.01 to −0.18); Tl 6p, 0.3 electrons at −3.05 eV (−5.00 to −2.13); Ge 4s, 0.5 electrons at −7.53 eV (−7.90 to −7.41); Ge 4p, 0.7 electrons at −4.81 eV (−5.00 to −3.66); F 2p, 5.6 electrons at −2.78 eV (−5.14 to −1.62).", "Energies are from the valence-band top, and states are counted down to −12 eV, or −17 for Tl 6s and Ge 4s. A shell may have gaps between its marks, and a little weight in a distant band can pull either one far out."]}, {"of": "the analysis of the band edges", "report": ["Our own script projected VASP's r²SCAN states of our DFT code's structure on free atoms' orbitals, made orthogonal by Löwdin's method, so counts and shares are approximate.", "States within 0.3 eV of the valence-band top: 62% Tl 6s, 36% F 2p and 1% Ge 4p. The highest filled state itself is 60% Tl 6s and 38% F 2p.", "States within 0.3 eV of the conduction-band bottom: 59% Tl 6p, 12% Ge 4s, 9% F 2p and 18% in other orbitals. The lowest empty state itself is 49% Tl 6p, 16% Ge 4s, 9% F 2p and 27% in other orbitals.", "The analysis covers only Tl 6s, Tl 6p, Ge 4s, Ge 4p and F 2p, so any other shell, such as the s of Na, counts among the other orbitals, however large its part."]}], "run_times": {"this_property": ["Our DFT code, r²SCAN single point with density of states (9 atoms, 5×5×5 k-mesh, 1,440-point k-mesh for the density of states): 22 s on 16 vCPUs (Intel Xeon)."]}}